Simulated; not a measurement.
{"formula": "GaP3O9", "space_group": "Cc", "property": "electric field gradients and quadrupole couplings", "method": {"name": "r²SCAN", "program": "dft", "known_error": "In our tests on 74 crystals, 83 quadrupole couplings of various elements lay typically 10% from the measured ones, and within 25% four times in five, though small ones can be far off."}, "notes": ["The gradients are for atoms at rest. Vzz is the tensor's principal value of largest size. A coupling is the size of eQVzz/h, for the isotope's tabulated quadrupole moment Q (Stone, IAEA, INDC(NDS)-0833, 2021). A site's number counts its element's sites in the structure's order.", "The remaining notes are on the crystal's structure and ground state.", "A crystal with this formula and space group has been made, but this one began from another, predicted structure, and needn't have the same arrangement of atoms.", "The gap in r²SCAN is typically 20 to 30% too narrow, by our tests."], "caution": "Some of these results are doubtful; see the notes after them.", "structure": {"cell": {"a": 13.005, "b": 6.403, "c": 9.331, "beta": 126.53}, "sites": [["Ga", "4a", 0, 0.239, 0], ["P", "4a", 0.1354, 0.1022, 0.8214], ["P", "4a", 0.2432, 0.4513, 0.7362], ["P", "4a", 0.3628, 0.0859, 0.676], ["O", "4a", 0.026, 0.1154, 0.8327], ["O", "4a", 0.1186, 0.0378, 0.1819], ["O", "4a", 0.1524, 0.4046, 0.0892], ["O", "4a", 0.1656, 0.3294, 0.7906], ["O", "4a", 0.2653, 0.0525, 0.0084], ["O", "4a", 0.2783, 0.2832, 0.6465], ["O", "4a", 0.3589, 0.4596, 0.4028], ["O", "4a", 0.3988, 0.0277, 0.3392], ["O", "4a", 0.4684, 0.1514, 0.6659]], "relaxed_in": "r²SCAN", "starting_structure": "a calculated one from the Alexandria database"}, "values": {"sites": {"Ga": {"Vzz_1e21_V_per_m2": 0.69, "asymmetry": 0.99, "isotope": "69Ga", "quadrupole_coupling_size_MHz": 2.84, "highest_NQR_line_MHz": 1.63}, "P1": {"Vzz_1e21_V_per_m2": -6.54, "asymmetry": 0.58}, "P2": {"Vzz_1e21_V_per_m2": -6.51, "asymmetry": 0.88}, "P3": {"Vzz_1e21_V_per_m2": -6.82, "asymmetry": 0.57}, "O1": {"Vzz_1e21_V_per_m2": 10.2, "asymmetry": 0.14, "isotope": "17O", "quadrupole_coupling_size_MHz": 6.29, "highest_NQR_line_MHz": 1.88}, "O2": {"Vzz_1e21_V_per_m2": 10.5, "asymmetry": 0.15, "isotope": "17O", "quadrupole_coupling_size_MHz": 6.49, "highest_NQR_line_MHz": 1.94}, "O3": {"Vzz_1e21_V_per_m2": 10.6, "asymmetry": 0.34, "isotope": "17O", "quadrupole_coupling_size_MHz": 6.56, "highest_NQR_line_MHz": 1.93}, "O4": {"Vzz_1e21_V_per_m2": 14.6, "asymmetry": 0.3, "isotope": "17O", "quadrupole_coupling_size_MHz": 9.06, "highest_NQR_line_MHz": 2.67}, "O5": {"Vzz_1e21_V_per_m2": 15.6, "asymmetry": 0.2, "isotope": "17O", "quadrupole_coupling_size_MHz": 9.68, "highest_NQR_line_MHz": 2.88}, "O6": {"Vzz_1e21_V_per_m2": 15.0, "asymmetry": 0.21, "isotope": "17O", "quadrupole_coupling_size_MHz": 9.28, "highest_NQR_line_MHz": 2.76}, "O7": {"Vzz_1e21_V_per_m2": 10.8, "asymmetry": 0.13, "isotope": "17O", "quadrupole_coupling_size_MHz": 6.67, "highest_NQR_line_MHz": 1.99}, "O8": {"Vzz_1e21_V_per_m2": 11.0, "asymmetry": 0.25, "isotope": "17O", "quadrupole_coupling_size_MHz": 6.82, "highest_NQR_line_MHz": 2.02}, "O9": {"Vzz_1e21_V_per_m2": 10.9, "asymmetry": 0.18, "isotope": "17O", "quadrupole_coupling_size_MHz": 6.76, "highest_NQR_line_MHz": 2.02}}}, "ground_state": {"method": "r²SCAN", "program": "dft", "energy_above_hull_meV_per_atom": 8, "magnetic_order": "none"}, "notes_on_the_results": {"notes": ["By Löwdin's projections, Ga's p orbital along the axis of Vzz holds 0.41 electrons, and the two across it 0.41 each on average. These counts move charge from anions to cations, so they compare only between sites with like neighbours, and to about 0.03 electron. In our tests an imbalance of under 0.2 electron followed the gradient poorly.", "Where the asymmetry is near 1, Vzz's sign and axis say little.", "The remaining notes are on the crystal's structure and ground state.", "The crystal lies 8 meV per atom above another structure of this formula, one from the Materials Project in space group Cc too but with its atoms arranged differently."]}, "run_times": {"this_property": ["r²SCAN single point with electric field gradients (26 atoms, 144 k-points): 15 s on 16 vCPUs (AMD EPYC).", "r²SCAN single point (26 atoms, 144 k-points): 22 s on 16 vCPUs (AMD EPYC).", "Together these used 9.9 vCPU-minutes."]}}